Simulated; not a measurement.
{"formula": "Ga(NH3)2Cl3", "space_group": "C2/m", "property": "electric field gradients and quadrupole couplings", "method": {"name": "r²SCAN+rVV10", "program": "dft", "known_error": "In our tests on 74 crystals, 83 quadrupole couplings of various elements lay typically 10% from the measured ones, and within 25% four times in five, though small ones can be far off."}, "notes": ["The gradients are for atoms at rest. Vzz is the tensor's principal value of largest size. A coupling is the size of eQVzz/h, for the isotope's tabulated quadrupole moment Q (Stone, IAEA, INDC(NDS)-0833, 2021). A site's number counts its element's sites in the structure's order.", "Our tests had no ²H, and no ¹⁴N in a molecule. Where water or a CH₃, NH₃ or NH₄ group turns, a measured coupling is an average, and can be far smaller.", "The remaining notes are on the crystal's structure and ground state.", "The gap in r²SCAN+rVV10 is typically 20 to 30% too narrow, by our tests."], "caution": "Some of these results are doubtful; see the notes after them.", "values": {"sites": {"Ga": {"Vzz_1e21_V_per_m2": 12.1, "asymmetry": 1.0, "isotope": "69Ga", "quadrupole_coupling_size_MHz": 50.1, "highest_NQR_line_MHz": 28.9}, "N": {"Vzz_1e21_V_per_m2": -3.22, "asymmetry": 0.13, "isotope": "14N", "quadrupole_coupling_size_MHz": 1.59, "highest_NQR_line_MHz": 1.24}, "H1": {"Vzz_1e21_V_per_m2": 3.4, "asymmetry": 0.04, "isotope": "2H", "quadrupole_coupling_size_MHz": 0.235, "highest_NQR_line_MHz": 0.179}, "H2": {"Vzz_1e21_V_per_m2": 3.2, "asymmetry": 0.04, "isotope": "2H", "quadrupole_coupling_size_MHz": 0.221, "highest_NQR_line_MHz": 0.168}, "Cl1": {"Vzz_1e21_V_per_m2": 16.5, "asymmetry": 0.09, "Vzz_axis": "along b (towards a neighbouring Ga)", "isotope": "35Cl", "quadrupole_coupling_size_MHz": 32.5, "highest_NQR_line_MHz": 16.3}, "Cl2": {"Vzz_1e21_V_per_m2": 11.5, "asymmetry": 0.05, "Vzz_axis": "towards a neighbouring Ga", "isotope": "35Cl", "quadrupole_coupling_size_MHz": 22.8, "highest_NQR_line_MHz": 11.4}}}, "structure": {"cell": {"a": 10.892, "b": 4.943, "c": 7.371, "beta": 132.12}, "sites": [["Ga", "2a", 0, 0, 0], ["N", "4i", 0.0032, 0, 0.7318], ["H", "4i", 0.1139, 0, 0.4356], ["H", "8j", 0.0637, 0.1676, 0.7441], ["Cl", "2b", 0, 0.5, 0], ["Cl", "4i", 0.2901, 0, 0.2879]], "relaxed_in": "r²SCAN+rVV10", "starting_structure": "a calculated one, made by putting other elements into a structure from the Materials Project or the Crystallography Open Database and relaxing it with the learned potential PET-OMat"}, "ground_state": {"method": "r²SCAN+rVV10", "program": "dft", "energy_above_hull_meV_per_atom": 19, "magnetic_order": "none"}, "notes_on_the_results": {"notes": ["By Löwdin's projections, Cl1's p orbital along the axis of Vzz holds 1.63 electrons, and the two across it 1.95 each on average; Cl2's p orbital along the axis of Vzz holds 1.70 electrons, and the two across it 1.92 each on average. These counts move charge from anions to cations, so they compare only between sites with like neighbours, and to about 0.03 electron. In our tests such counts followed large changes of a gradient, but not always those of about 10%.", "Where the asymmetry is near 1, Vzz's sign and axis say little."]}, "run_times": {"this_property": ["r²SCAN+rVV10 single point with electric field gradients (12 atoms, 288 k-points): 6 s on 16 vCPUs (Intel Xeon).", "r²SCAN+rVV10 single point (12 atoms, 288 k-points): 10 s on 16 vCPUs (Intel Xeon).", "Together these used 4.3 vCPU-minutes."]}}